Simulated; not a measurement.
{"formula": "K2CuAs", "space_group": "Cmcm", "property": "barrier to an ion's migration", "of": {"ion": "Cu", "charge": 1, "mechanism": "interstitial", "path": "the easiest"}, "method": {"name": "r²SCAN+rVV10 in a supercell, on paths from nudged elastic bands in the learned potential PET-MAD", "program": "The DFT code, with UPET 0.3.1 and ASE 3.30 for the paths", "known_error": "For insulators' own interstitials we have compared only four barriers with measurements, and plain r²SCAN was 0.2 to 0.4 eV too low for F in three fluorites, and 0.06 for Ag in AgBr."}, "notes": ["The barrier is the least energy, above the lowest form of one isolated interstitial, at which the hops that were found join into an endless path. The energy to make the interstitial, its binding to other defects, and zero-point motion are left out.", "The supercell has 64 atoms and repeats every 12.5 Å, with the crystal's lattice held. The interstitial is made by adding Cu⁺, against a uniform background charge, so no polaron goes with it.", "The potential's own figures, the hops' lengths and the size corrections come from structures that the learned potential PET-MAD relaxed and DFT didn't. The potential was trained on r²SCAN, and has no notion of charge.", "Each energy has its own size correction, for the strain between the defect and its periodic copies, which the potential finds in a cell of 320 atoms.", "The search follows a limited number of forms and hops, and can miss a lower path.", "Fixed settings of the search for hops, unless a run says otherwise: BFGS relaxes the defect's forms to 0.015 eV/Å or for 150 steps, whichever comes first. Each hop is first relaxed halfway along, in up to 5 of the roomiest ways past the atoms in between. Only hops that may bear on a barrier, and a few more, get a band, by one of those ways. Another way gets one only if its middle lies below that band's top, so a lower way can be missed. A band starts with 5 to 9 images between its ends, and has springs of 1 eV/Å² and the improved tangent. FIRE moves it to 0.3 eV/Å or for 25 steps, and then, with its top image climbing and looser limits for the others, to 0.04 eV/Å or for 80 steps. A band that passes a resting place is split there. A top image that hasn't settled is then moved on its own, by BFGS. A hop is given up if its ends relax to other places, if over 0.12 eV/Å is left on its top image, or if an atom jumps over 2.2 Å between images. In a larger cell BFGS relaxes each form and saddle to 0.01 eV/Å or for 110 steps, with a saddle kept from moving along its unstable mode, or along its band if none is found. It counts as lost there if its fastest atom's distance to one of its 4 nearest neighbours changes by over 0.3 Å. Any band still running 120 minutes into the search is stopped, and so is any relaxation at 180 minutes.", "Fixed settings of the denser bands in PET-MAD: up to 12 hops that still have no saddle, and may decide the easiest path or the barrier that was asked for, get such bands from two starts, and keep the lower. Those have 7 to 35 images between their ends, whatever number the run has set, and springs of 5 eV/Å². FIRE moves them whole for up to 250 steps, and only then do their top images climb, by BFGS. They are given up 220 minutes into the search, and in this potential the search's other two limits on time are 180 minutes longer than usual.", "Fixed settings of DFT's correction of a hop: it takes up to 10 quasi-Newton steps, which start from the potential's force constants and move no atom over 0.2 Å. They end once the next is predicted to change the energy by under 0.02 eV, or 0.06 after the last that is allowed, and that change is added. A saddle whose first forces reach 0.15 eV/Å (rms) is also tested by a step off it, if any step is left.", "The remaining notes are on the crystal's structure and ground state.", "The gap in r²SCAN+rVV10 is typically 20 to 30% too narrow, by our tests."], "caution": "Some of these results are doubtful; see the notes after them.", "structure": {"cell": {"a": 9.944, "b": 7.527, "c": 5.786}, "sites": [["K", "8g", 0.169, 0.3544, 0.25], ["Cu", "4a", 0, 0, 0], ["As", "4c", 0, 0.7589, 0.25]], "relaxed_in": "r²SCAN+rVV10", "starting_structure": "a calculated one from the Materials Project"}, "values": {"barrier_eV": 0.28, "path_crosses_the_crystal": "along c", "hops_calculated_in_DFT": [{"between": "form A and form C", "atoms_move_by_Å": [1.3, 1.11], "saddle_above_the_lowest_form_eV": 0.28}, {"between": "form A and form C", "atoms_move_by_Å": [2.39, 1.98, 1.11], "saddle_above_the_lowest_form_eV": 0.28}], "energy_above_the_lowest_form_eV": {"form A": 0.0, "form B": 0.11, "form D": 0.16, "form C": 0.24}, "neighbours_of_the_ion_that_moves_farthest": {"at_the_limiting_saddle": "2 Cu at 2.25 to 2.32 Å and 1 As at 2.43 Å", "nearest_other_atom_there": "As at 2.88 Å"}, "size_correction_in_the_barrier_eV": 0.08, "by_the_learned_potential_alone": {"barrier_eV": 0.21, "energies_along_the_limiting_hop_without_size_correction_eV": [0.0, 0.05, 0.11, 0.13, 0.11, 0.08, 0.05], "limiting_hop_bows_by_Å": 0.0}}, "ground_state": {"method": "r²SCAN+rVV10", "program": "dft", "energy_above_hull_meV_per_atom": 0, "magnetic_order": "none"}, "notes_on_the_results": {"notes": ["As the potential relaxes it, without DFT, the interstitial can rest in several forms. Form A is at (0.00, 0.18, 0.25), with 2 Cu at 2.35 Å and 2 As at 2.49 Å. Form B, which is 0.09 eV higher, is at (0.00, 0.50, 0.00), with 2 As at 2.27 Å and 4 K at 2.88 Å. Form C, which is 0.14 eV higher, is a pair of Cu atoms 2.25 Å apart, in place of one on a site of Cu. Form D, which is 0.12 eV higher, is at (0.28, 0.54, 0.25), with 2 As at 2.50 to 2.53 Å, 2 Cu at 2.54 Å and 4 K at 2.78 to 3.24 Å.", "For the lowest interstitial and the other saddle, DFT's energy is that of a structure which the potential relaxed and DFT didn't, since DFT's forces on it were already small.", "On the potential's interstitial and saddle, r²SCAN+rVV10 found forces of 0.04 eV/Å (rms). Relaxing the saddle in r²SCAN+rVV10 moved atoms by up to 0.07 Å. That took 1 step for the saddle.", "Of 28 candidate hops, the potential has a finished band for 11. The search dropped 11 of the 28 beforehand, for lying over about 5 eV halfway or for sliding to another resting place. With no correction for the cell's size, it has the limiting hop's top at 0.13 eV. The lowest hops that this calculation left to the potential are one from form D to form D, of 4.30 Å, with its top at 0.37 eV; one from form D to form C, in which 2 atoms move together, by 1.64 and 1.11 Å, at 0.39 eV; one from form A to form D, of 2.38 Å in the ab plane, at 0.40 eV. Those with no finished band include one from form D to form C, in which 2 atoms move, by 4.17 and 1.11 Å, whose roughly relaxed middle lies at 0.24 eV.", "Joining hops into one network in all three directions takes 0.48 eV, by a calculation that rests partly on structures which only the potential relaxed.", "To the potential this lattice is squeezed, with a mean pressure of 0.6 GPa, which can shift its own values.", "In the supercell the potential has 0.13 eV for the saddle that limits its own easiest path, and on the same structures, with no atom moved, a second potential, PET-OMat, has 0.11 eV."]}, "run_times": {"this_property": ["The learned potential PET-MAD, relaxations and nudged elastic bands for an interstitial's hops, then single points of the smaller cell in PET-OMat (65 atoms, at least 11 paths, minima and saddles relaxed again with 321 atoms): 22 min on 16 vCPUs (AMD EPYC).", "The learned potential PET-MAD, finite-difference Hessian to precondition DFT's steps, 6 runs (65 atoms): 49 to 60 s each on 4 vCPUs (AMD EPYC), summing to 5.5 min.", "r²SCAN+rVV10 single point, 10 runs (65 atoms, 1 k-point, charged cell): 39 to 49 s each on 4 vCPUs, summing to 7.4 min.", "Together these used 6.8 vCPU-hours."]}}